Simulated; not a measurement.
{"formula": "BiPO4", "space_group": "P2_1/m", "property": "point defect", "of": {"defect": "Zr on Bi's site"}, "method": {"name": "r²SCAN supercell at one k-point, searched from several starting structures in PBEsol, corrected for its size, and set against HSE06's band edges", "program": "VASP 6.6.1, with our DFT code for the band edges and the permittivity, and pydefect 0.10.1 for the correction"}, "notes": ["Charges from +1 to −1 were calculated, in a supercell of 48 atoms whose images lie 9.5 Å apart. There, at one mean-value k-point, away from Γ, VASP relaxed twelve defect structures with PBEsol, and then, with r²SCAN, the best at each charge that the defect held. A relaxation stops, often at its first step in the second functional, once it is predicted to gain under 4 meV more in the first or 8 meV in the second, and that gain is counted. One that runs out of steps may have up to 50 meV left. The size correction (after Kumagai and Oba) uses a static permittivity of 9 to 33 by axis.", "Where Zr has a partly filled d or f shell, its levels are less sure, since r²SCAN misplaces such a shell.", "Each charge's spin was chosen at a k-point that splits degenerate levels, and in PBEsol unless another came close there, so a higher one may be the true one. Only the nearest neighbours are listed, so longer bonds may be left out. In such a compound of Bi, HSE06's gap may be too wide as well as too narrow, and the levels' depths err with it. The edges' error also passes into the formation energies of charged states, and of those with a shallow or localised carrier.", "The remaining notes are on the crystal's structure and ground state.", "With spin–orbit coupling a gap in r²SCAN is usually too narrow, so it needn't be nearer the real one than the gap without."], "caution": "Some of these results are doubtful; see the notes after them.", "values": {"host_band_gap_eV": 5.29, "stable_charges": [1, 0, -1], "transition_levels": [{"charges": "+1/0", "above_valence_band_eV": 3.49, "below_conduction_band_eV": 1.8, "kind": "electron localised at the defect"}, {"charges": "0/-1", "above_valence_band_eV": null, "below_conduction_band_eV": null}], "formation_energy_with_fermi_level_at_valence_band_top_eV": {"+1": -1.94, "0": 1.55, "-1": 6.2}, "formation_energy_with_fermi_level_in_mid_gap_eV": 0.71, "growth_for_these_energies": {"favours_the_defect": "most", "chemical_potentials_from_elements_at_0_K_eV": {"Zr": -6.19, "Bi": 0.0}, "in_equilibrium_with": ["elemental Bi", "solid ZrP₂O₇ (structure by analogy)", "solid Zr₂O(PO₄)₂ from the Materials Project"]}, "unpaired_electrons": {"+1": 0, "0": 1, "-1": 0}, "capture_of_a_carrier": {"charge_before": 0, "captures": "hole", "zero_phonon_line_eV": 3.49, "relaxation_energy_eV": 1.63, "mean_phonon_energy_meV": 39, "huang_rhys_factor": null, "classical_barrier_to_nonradiative_capture_eV": 0.53, "emission_peak_if_radiative_eV": 1.85, "emission_width_at_300_K_eV": 0.74}}, "structure": {"cell": {"a": 4.729, "b": 7.105, "c": 4.883, "beta": 96.7}, "sites": [["Bi", "2e", 0.1627, 0.25, 0.1398], ["P", "2e", 0.6933, 0.25, 0.6259], ["O", "2e", 0.3675, 0.25, 0.605], ["O", "2e", 0.7639, 0.25, 0.324], ["O", "4f", 0.1741, 0.5801, 0.2094]], "relaxed_in": "r²SCAN", "starting_structure": "a calculated one from the Materials Project"}, "ground_state": {"method": "r²SCAN", "program": "our DFT code", "energy_above_hull_meV_per_atom": 0, "magnetic_order": "none"}, "notes_on_the_results": {"notes": ["Aligned by the mean electrostatic potential, HSE06's valence-band top lies 0.56 eV below r²SCAN's, and its conduction-band bottom 0.22 eV above r²SCAN's, whose gap is 4.51 eV with the supercell's settings. These values leave out spin–orbit coupling, which narrows the ground state's gap by 0.65 eV. Unless it is said below, a deep level stays put while those edges move, so its depth changes by that edge's shift.", "At the level (+1/0) the electron is localised on a single Bi (one with 6 O neighbours). Its energy is taken from the orbital that it fills, in the distorted cell with that orbital empty, since r²SCAN would spread it out, and moves with the conduction-band bottom from r²SCAN to HSE06. The level (0/−1) isn't settled, since if the localised electron comes out too deep, it comes out too near the conduction band. The crossing (+1/−1) doesn't depend on that, and lies 4.07 eV above the valence-band top.", "At a charge of +1, it has 7 O at 2.08 to 2.29 Å, where Bi had 6 O at 2.18 to 2.50 Å, and one O atom has moved 0.7 Å towards the defect's site. At a charge of −1, it has 7 O at 1.98 to 2.27 Å, where Bi had 6 O at 2.18 to 2.50 Å, and 2 O atoms have moved 1.2 to 1.3 Å towards the defect's site. At a charge of 0 the defect has the localised electron. 75% of its orbital is on one Bi. The Bi's 6 bonds to O, of 2.18 to 2.48 Å, change by between −0.06 and +1.02 Å.", "At a charge of 0 the defect can capture a hole from the valence-band top, which frees 3.49 eV. The atoms then move, by 10.8 amu^½ Å in mass-weighted distance, and give 1.63 eV to phonons, so the emission peaks at 1.85 eV. Of that relaxation, 0.46 eV is the correction for the cell's size, mostly for the ions' polarisation beyond it. The motion and its forces are only those within the cell. By the forces that set off that motion, the phonons' mean energy is 39 meV, and so the Huang–Rhys factor is 42. That makes the band 0.60 eV wide at half its height in the cold, and 0.74 eV at 300 K. The two states' parabolas cross 0.53 eV up, which is the classical barrier to capture without light. Any error in HSE06's gap passes into these energies. Stiff modes rule the phonons' mean energy, and far softer ones the atoms' motion, so that Huang–Rhys factor can't be trusted. This isn't the light of a transition within Zr's own d or f shells, which wasn't calculated. The hole is taken from its band's edge, though by this method it first traps itself in this crystal, by 0.55 eV, which would lower the zero-phonon line by as much. In our tests in GaN, this method's emission peaks were 0.15 to 0.9 eV too low.", "By this method an electron also traps itself in the perfect crystal, by 0.85 eV, so no more than the rest of its depth binds it to the defect.", "These numbers aren't settled, and are only for information. Counted from the valence-band top, the runs put the level (0/−1) at 4.65 eV.", "O₂ is taken as no richer than at 1000 K and 1 bar, and all else is at 0 K. With the Fermi level less than 1.94 eV above the valence-band top its energy is below zero, so it would form until it had pushed the Fermi level back.", "The remaining notes are on the crystal's structure and ground state.", "The crystal's relaxation moved far from the starting structure.", "Without spin–orbit coupling, a wide gap in r²SCAN of an oxide of Bi is typically within about 10% of the measured edge of absorption."], "on_the_method": {"known_error": "Twenty donors' levels were 0.15 eV from measured ones on average, but the seven deeper than 0.1 eV were 0.4 off and the worst 1.4; formation energies were 0.5 eV off for Schottky and Frenkel pairs, nearly all in halides, and a like calculation of neutral oxygen vacancies was 0.8 eV off."}}, "run_times": {"this_property": ["Our DFT code, r²SCAN single point (12 atoms, 60 k-points): 10 s on 4 vCPUs (Intel Xeon).", "Our DFT code, HSE06 single point with band energies (12 atoms, 45 k-points, bands at 8 k-points): 61 s on 16 vCPUs (AMD EPYC).", "Our DFT code, r²SCAN single point with band energies (12 atoms, 108 k-points, bands at 4 k-points): 9 s on 4 vCPUs (AMD EPYC).", "Our DFT code, r²SCAN DFPT Γ-point phonons, permittivity and Born charges with their ground state (12 atoms, 60 k-points, further k-points of its own for the field's response): 26 s on 16 vCPUs (AMD EPYC).", "pydefect, finite-size charge corrections, 19 runs: 2 to 3 s each on 4 vCPUs (AMD EPYC), summing to 42 s.", "Its runs, timed or not, include those on the perfect crystal, and any on an element, but not those behind its hull of competing phases."]}}